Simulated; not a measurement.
{"formula": "Ag3TiF9", "space_group": "Cc", "property": "altermagnetism and spin splitting", "method": {"name": "r²SCAN", "program": "dft", "known_error": "Its classing of a given order agreed with a second analysis for all 137 antiferromagnets in our tests, so it is as sure as the calculated order and structure."}, "notes": ["The remaining notes are on the crystal's structure and ground state.", "r²SCAN can choose the wrong magnetic order, or give one to a crystal that really has none."], "caution": "The crystal's structure or ground state is in some doubt; see the notes after the results.", "values": {"is_altermagnet": false, "largest_spin_moment_within_a_sphere_μB": 0.46, "best_other_order_less_best_altermagnet_meV_per_magnetic_atom": -4.5}, "structure": {"cell": {"a": 11.322, "b": 7.512, "c": 9.501, "beta": 99.29}, "sites": [["Ag", "4a", 0, 0.0818, 0], ["Ag", "4a", 0.173, 0.3026, 0.7084], ["Ag", "4a", 0.2908, 0.1881, 0.1042], ["Ti", "4a", -0.0017, 0.3552, 0.3079], ["F", "4a", 0.1358, 0.2399, 0.9422], ["F", "4a", 0.1484, 0.602, 0.7527], ["F", "4a", 0.0329, 0.111, 0.3326], ["F", "4a", 0.1919, -0.0367, 0.129], ["F", "4a", 0.3489, 0.1839, 0.8558], ["F", "4a", 0.3782, 0.4262, 0.08], ["F", "4a", 0.4497, 0.0943, 0.2606], ["F", "4a", 0.4339, 0.202, 0.614], ["F", "4a", 0.5602, 0.102, 0.9944]], "relaxed_in": "r²SCAN", "starting_structure": "a calculated one from the Alexandria database"}, "ground_state": {"method": "r²SCAN", "program": "dft", "energy_above_hull_meV_per_atom": 33, "magnetic_order": "antiferromagnetic"}, "notes_on_the_results": {"notes": ["In the calculated order, spins are parallel out to 3.38 Å, and opposed in all of the Ag1–Ag3 pairs at 4.01 Å and in all at 4.46 Å. That leaves out the Ag atoms with smaller moments. An element's sites are numbered as they come in the structure. The real crystal's pattern can be another.", "It isn't an altermagnet, since a translation takes one spin's atoms to the other's, which makes the two spins' bands the same at every k-point. Of the orders that were searched, the best altermagnet lies 4.5 meV per magnetic atom higher. That compares the best order of each sort on the structure and k-points of the search's rougher runs, and so leaves out what each gains by relaxing.", "The remaining notes are on the crystal's structure and ground state.", "The crystal's relaxation moved far from the starting structure.", "Without a U, the gap in r²SCAN of a compound with moments on an open d shell can be several times too narrow."]}}